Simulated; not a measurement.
{"film": "amorphous In–Ga–Zn oxide (In:Ga:Zn = 1:1:2)", "defect": "an oxygen vacancy", "method": "Plane-wave PAW DFT in VASP 6.6.1, with the potentials In_d, Ga_d_GW, Zn, O and H, at 450 eV, in a periodic amorphous cell of about 72 metal atoms, made self-consistent at the one k-point (¼, ¼, ¼). Each run begins with a rough one in PBEsol, which in a charged cell gives a BRMIX warning, as it starts from neutral atoms. Every run is a single point at a structure that r²SCAN relaxed in our DFT code, in a cell that a learned potential had quenched. A defect's structure is a minimum from a search about one site. It needn't be the lowest there, nor its charge the stable one. The cell has one defect for about 100 O, and a uniform background cancels any charge. Its O are matched to the perfect film's by the least movement, which also names any vacant site, and a distance from the defect is from the nearest of that site and its H. r²SCAN and LAK are meta-GGAs, and HSE06 is a screened hybrid. A hyperfine coupling, as ESR or ENDOR sees it, is between the cell's one unpaired electron and a nucleus, with the atoms at rest, scalar relativity and no spin–orbit coupling. It has an isotropic (Fermi contact) part and a dipolar one, and its principal values include both. The core's polarisation is included for O, and left out for the metals. The nuclear g-factors are 5.586 for ¹H, −0.758 for ¹⁷O, 1.231 for ¹¹⁵In, 1.344 for ⁶⁹Ga and 0.350 for ⁶⁷Zn, from PySCF's table. An atom's spin is that within its own sphere, so the atoms' spins add up to less than one, and H's small sphere holds only about 37% of a neutral H atom's. The spread is the share of the atoms over which the spin lies, by the participation ratio of their spins' sizes. The pattern's standard deviation is that in field of all the ESR lines together, resolved splittings included, from the couplings of all the cell's In, Ga and H, taken as those isotopes, over all directions, at a g of 2 and in a much greater field. It isn't one line's width, and where one nucleus gives most of it, ESR may see separate lines. In, Ga and Zn count as bonded to O within 2.65, 2.35 and 2.5 Å, and to H within 2.45, 2.2 and 2.25, and H to O within 1.3.", "film's_making": "The film is modelled by 8 cubic, periodic and stoichiometric cells of 162 atoms, with no surface and no hydrogen of their own. A learned potential cooled each from a melt, at 30 K/ps from 1,900 to 700 K, at no pressure. Most compositions were cooled more slowly, but those like this one then tend to crystallise. r²SCAN relaxed the cells to zero pressure, though a cube keeps a shear stress of about 1 GPa, and aged them: it put a vacancy (neutral, and +2) or a proton at each O, or a hydride beside each metal atom, relaxed, undid that and relaxed again, and kept any form that was over 0.04 eV lower with no O–O or metal–metal bond. A wider search can still find lower ones. A sputtered or ALD film isn't made so, and its structure may differ.", "known_errors": "Such a form is almost never the stable one, and many sites have none. Of about 2,100, 99% lay over the mean of the two neighbouring charges in HSE06, and a neutral H atom by 1.7 to 3.2 eV. In eight small radicals in r²SCAN, each element's largest principal values were on average within 3% of those of PySCF with all electrons. In another, whose spin lies in a p orbital of O, r²SCAN's isotropic part there was 50% too large, and HSE06's 4%. At a Zn with spin in its d shell, the core's term that is left out can exceed the isotropic coupling. In six defects' cells in r²SCAN, four k-points moved the largest isotropic coupling by at most 3%, though in three the gap closed, so a larger cell, which wasn't tried, might not hold the electron so. LAK's and HSE06's values are at r²SCAN's structure, and would differ at their own. No second code has repeated a film.", "lab_check": "Against the largest principal values at ten nuclei, of interstitial Zn in ZnSe, H in CaF₂, muonium in MgO and the radicals ZnH, GaO and InO, HSE06's median miss was 5%, with eight within 30%, which passes our bars of 15% and three quarters. r²SCAN's was 5%, and LAK's 6%. But the only Ga and In among them, in GaO and InO, were 46 and 68% too small in HSE06, 30 and 44% in r²SCAN, and 10 and 12% in LAK. We found no measured coupling of a vacancy, or in a film.", "series": "Hyperfine couplings: oxygen vacancies in amorphous In–Ga–Zn oxide (In:Ga:Zn = 1:1:2)", "cell": {"name": "cell 2, site 126, from a later search", "atoms_with_no_defect": "In18 Ga18 Zn36 O90", "side_Å": 12.79, "film's_density_g/cm³": 5.67}, "charge": "+1", "metals_about_the_vacant_site_in_the_perfect_film": "In3Zn", "atoms_within_4_Å_of_the_defect_or_described_below,_by_their_numbers_in_this_cell,_xyz_in_Å": "the vacant site: 0.00 0.00 0.00; Zn 58: 1.33 -0.70 1.17; O 137: -0.26 -0.16 1.94; In 3: 0.93 -0.91 -1.60; In 2: -2.12 -0.56 0.90; O 94: -2.01 1.70 -0.05; O 96: -0.58 0.20 -2.62; In 17: -0.78 2.06 -1.61; O 131: 0.20 -2.72 -0.64; O 119: -2.42 -1.56 -0.97; O 77: 3.06 -0.35 0.61; O 144: 1.22 2.77 -1.30; O 122: 2.35 0.41 -2.42; O 102: 1.32 -2.64 1.88; Zn 64: -2.05 -0.95 -2.82; O 80: -2.16 -2.35 2.20; Zn 41: -1.62 3.30 1.29; O 132: -2.86 0.50 2.60; In 15: -1.05 1.14 3.58; In 1: -0.24 -2.24 3.30; In 4: -1.57 -3.52 -1.30", "about_this_form": ["In r²SCAN this form's highest filled level lies over the conduction edge or within 0.6 eV of it, so in a larger cell the band may take its electrons."], "electrons": "one more than O²⁻, OH⁻, H⁻ and H₂ need", "spin's_spread": {"r²SCAN": 0.063, "LAK": 0.055, "HSE06": 0.046}, "atom_with_the_most_spin_in_its_sphere": {"r²SCAN": "In 3", "LAK": "In 3", "HSE06": "In 3"}, "nuclei,_which_are_any_H_and_the_atoms_with_the_most_spin_or_contact_density": [{"nucleus": "¹¹⁵In of atom 3", "neighbours": "O at 2.10, 2.11, 2.14 and 2.18 Å; nearest metal Zn at 2.81 Å", "from_the_defect_Å": 2.06, "in_the_perfect_film": "O at 2.08, 2.10, 2.12, 2.12 and 2.13 Å; nearest metal Zn at 3.04 Å", "moved_from_there_Å": 0.17, "spin_in_s,_p_and_d": {"r²SCAN": "0.111 0.057 0.007", "LAK": "0.122 0.068 0.004", "HSE06": "0.139 0.062 0.009"}, "isotropic_coupling_MHz": {"r²SCAN": 3529, "LAK": 3708, "HSE06": 3965}, "principal_values_MHz": {"r²SCAN": [3466, 3471, 3651], "LAK": [3634, 3638, 3852], "HSE06": [3892, 3897, 4107]}}, {"nucleus": "¹⁷O of atom 131", "neighbours_(and_how_many_O_each_metal_has)": "Ga at 1.88 Å (4 O), In at 2.05 Å (5 O), In at 2.18 Å (4 O)", "from_the_defect_Å": 2.8, "in_the_perfect_film": "Ga at 1.86 Å (4 O), In at 2.05 Å (5 O), In at 2.13 Å (5 O)", "moved_from_there_Å": 0.14, "spin_in_s,_p_and_d": {"r²SCAN": "0.013 0.050 0.000", "LAK": "0.013 0.053 0.000", "HSE06": "0.015 0.052 0.000"}, "isotropic_coupling_MHz": {"r²SCAN": -118, "LAK": -120, "HSE06": -134}, "principal_values_MHz": {"r²SCAN": [-108, -109, -137], "LAK": [-111, -111, -139], "HSE06": [-124, -124, -156]}}, {"nucleus": "¹⁷O of atom 122", "neighbours_(and_how_many_O_each_metal_has)": "In at 2.06 Å (5 O), In at 2.10 Å (4 O), In at 2.13 Å (6 O)", "from_the_defect_Å": 3.39, "in_the_perfect_film": "In at 2.07 Å (6 O), In at 2.08 Å (5 O), In at 2.13 Å (6 O)", "moved_from_there_Å": 0.16, "spin_in_s,_p_and_d": {"r²SCAN": "0.006 0.053 0.000", "LAK": "0.006 0.056 0.000", "HSE06": "0.007 0.057 0.000"}, "isotropic_coupling_MHz": {"r²SCAN": -52.8, "LAK": -53.5, "HSE06": -55.8}, "principal_values_MHz": {"r²SCAN": [-42.5, -42.8, -73.1], "LAK": [-43.5, -43.6, -73.5], "HSE06": [-44.3, -44.7, -78.4]}}, {"nucleus": "⁶⁷Zn of atom 58", "neighbours": "O at 1.84, 1.85 and 2.06 Å; nearest metal In at 2.81 Å", "from_the_defect_Å": 1.91, "in_the_perfect_film": "O at 1.88, 1.89, 1.97 and 2.14 Å; nearest metal In at 3.04 Å", "moved_from_there_Å": 0.21, "spin_in_s,_p_and_d": {"r²SCAN": "0.007 0.018 0.024", "LAK": "0.006 0.020 0.025", "HSE06": "0.009 0.021 0.023"}, "isotropic_coupling_MHz": {"r²SCAN": 28.8, "LAK": 24.1, "HSE06": 35.1}, "principal_values_MHz": {"r²SCAN": [20.1, 27.9, 38.3], "LAK": [14.5, 22.5, 35.3], "HSE06": [26.1, 33.5, 45.6]}}, {"nucleus": "¹¹⁵In of atom 4", "neighbours": "O at 2.05, 2.09, 2.13, 2.17 and 2.21 Å; nearest metal Zn at 3.03 Å", "from_the_defect_Å": 4.07, "in_the_perfect_film": "O at 2.05, 2.09, 2.13, 2.15 and 2.18 Å; nearest metal Zn at 3.01 Å", "moved_from_there_Å": 0.08, "spin_in_s,_p_and_d": {"r²SCAN": "0.008 0.003 0.001", "LAK": "0.008 0.003 0.001", "HSE06": "0.009 0.003 0.001"}, "isotropic_coupling_MHz": {"r²SCAN": 260, "LAK": 222, "HSE06": 254}, "principal_values_MHz": {"r²SCAN": [256, 257, 267], "LAK": [218, 218, 229], "HSE06": [249, 250, 262]}}, {"nucleus": "¹¹⁵In of atom 17", "neighbours": "O at 2.03, 2.06, 2.13 and 2.14 Å; nearest metal Zn at 3.12 Å", "from_the_defect_Å": 2.73, "in_the_perfect_film": "O at 2.03, 2.11, 2.11, 2.15 and 2.30 Å; nearest metal In at 3.12 Å", "moved_from_there_Å": 0.45, "spin_in_s,_p_and_d": {"r²SCAN": "0.005 -0.001 0.001", "LAK": "0.004 -0.002 0.001", "HSE06": "0.004 -0.001 0.001"}, "isotropic_coupling_MHz": {"r²SCAN": 161, "LAK": 113, "HSE06": 112}, "principal_values_MHz": {"r²SCAN": [160, 161, 163], "LAK": [111, 113, 115], "HSE06": [110, 111, 114]}}], "ESR_pattern's_standard_deviation_mT": {"whole": {"r²SCAN": 364.0, "LAK": 381.7, "HSE06": 408.2}, "without_the_nucleus_that_adds_most": {"r²SCAN": 36.1, "LAK": 28.6, "HSE06": 31.5}}, "run_times": ["r²SCAN single point with spin, and hyperfine couplings, in VASP (161 atoms): 1,408 s on 16 vCPUs (AMD EPYC).", "LAK single point with spin, and hyperfine couplings, in VASP (161 atoms): 2,805 s on 16 vCPUs (AMD EPYC).", "HSE06 single point with spin, and hyperfine couplings, in VASP (161 atoms): 4,365 s on 32 vCPUs (AMD EPYC)."]}